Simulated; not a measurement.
{"formula": "Ba3Mn2PtO9", "space_group": "R-3m", "property": "band gap", "method": {"name": "HSE06, without phonons or spin–orbit coupling, but for the values that name the coupling", "program": "dft", "known_error": "In our tests on 44 magnetic insulators of 3d metals, HSE06 missed the measured gap, mostly an edge of absorption, by 0.7 eV on average, and was usually too wide."}, "notes": ["HSE06's band edges were sought on its k-mesh, at points where the ground state's bands lie at or near their edges, and where its own levels pointed to a narrower gap. So a place that symmetry doesn't fix is usually taken from those bands, and is only rough.", "Excitations within a partly filled d shell can absorb light far below this gap.", "That is with the moments along c, and is only an estimate, since a magnet's band edges may be other states in the two methods.", "Coordinates of k are in the reciprocal axes of the conventional cell.", "The remaining notes are on the crystal's structure and ground state.", "r²SCAN+U can choose the wrong magnetic order, or give one to a crystal that really has none."], "structure": {"cell": {"a": 5.663, "c": 21.804}, "sites": [["Ba", "3a", 0, 0, 0], ["Ba", "6c", 0, 0, 0.2228], ["Mn", "6c", 0, 0, 0.3793], ["Pt", "3b", 0, 0, 0.5], ["O", "9e", 0.5, 0, 0], ["O", "18h", 0.1495, 0.8505, 0.5633]], "relaxed_in": "r²SCAN+U (U = 1.7 eV on Mn)", "starting_structure": "a guess, made by putting other elements into another crystal's structure, and relaxing or resizing it with learned potentials"}, "values": {"band_gap_eV": 3.13, "gap_type": "indirect", "valence_top_at": "zone-boundary point k = (0, 0.5, 1)", "conduction_bottom_at": "near k = (0.29, 0.33, 1.13)", "least_direct_gap_eV": 3.18, "least_direct_gap_at": "near k = (0.23, 0.24, 1.41)", "band_gap_with_spin_orbit_eV": 3.01, "sizes_of_the_largest_moments_within_atomic_spheres_μB": {"Mn": 2.63}}, "ground_state": {"method": "r²SCAN+U", "program": "dft", "energy_above_hull_meV_per_atom": 7, "band_gap_eV": 1.88, "band_gap_with_spin_orbit_eV": 1.76, "magnetic_order": "antiferromagnetic"}, "notes_on_the_results": {"notes": ["The gap with spin–orbit coupling is HSE06's, less the 0.12 eV that the coupling takes from the gap in r²SCAN+U on this structure."]}, "run_times": {"this_property": ["HSE06 single point with band energies (15 atoms, 49 k-points, bands at 5 k-points, spin-polarised): 63 s on 16 vCPUs (AMD EPYC)."]}}